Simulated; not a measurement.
{"step": "Si3H8* + I* → SiH3SiH2SiH2* + HI*", "face": "HfSi(210)", "about": "Part of a network of reactions for the thermal atomic layer deposition of HfSi on itself. The slab was cut from the crystal at rev-vdW-DF2's lattice (a = 6.878, b = 3.778, c = 5.234 Å), and is 6.0 Å thick, with its lowest 42% of atoms held and Si outermost. In rev-vdW-DF2 it had the lowest surface energy of 39 endings of 9 low-index faces that aren't polar, each in its smallest cell, at chemical potentials midway between those of the film's equilibria with its two neighbouring solids. In rev-vdW-DF2's tests of this slab with Cl, CO and an adatom, a finer k-mesh than the energies' moved an energy of adsorption by up to 0.004 eV (0.2%), a wider cell (where the site was the same) by 0.009 eV (0.5%), and more held layers by 0.07 eV (4.1%), where the percentages are of those energies' mean size.", "method": "Plane-wave PAW DFT in our DFT code. rev-vdW-DF2 made the structures and vibrations, from starts that learned potentials proposed, and r²SCAN+rVV10, optB88-vdW and RPBE are single points on those structures. optB88-vdW is close kin to rev-vdW-DF2, so their agreement shows little, and RPBE has no dispersion, so it binds large fragments too weakly. A star marks what is adsorbed. Each fragment is alone in its cell on a clean face, where a film that grows is crowded and rough. Energies are electronic, with no zero-point energy unless they say so. The slab is Hf24Si24, with its lowest 20 atoms held, in a cell of 1.07 nm² by 30 Å, with a dipole correction. Its k-mesh is 2×2 shifted for structures and 3×3 for energies, which are extrapolated from a Gaussian smearing of 0.2 eV. Each energy had a search for lower electronic states. rev-vdW-DF2's also tested for a magnet, and the other methods have spin only where it found one. Wavenumbers are with the slab held still, so by the reduced mass the stretch of a bond to one of its atoms is too low, by up to about half where that atom is much the lighter. Reactants and products are each at their lowest found, and apart, from runs that aren't among those timed here. For a metal complex that any cycle doses, a whole silane, H2, O2, O3 and N2O, that is only among the forms in which it lands from the gas. Atoms count as bonded within 1.22 times the sum of their covalent radii plus 0.1 Å, and hollows of different stacking aren't told apart.", "search": "The learned potential PET-MAD began 36 scans and 80 guesses with the bonds half made, and refined the lowest. Another learned potential climbed from 32 copies of the lowest tops. DFT tried 2 of the lowest paths, and a lower one may exist. Moves between sites and conformers are taken to be faster than the step. One calculator jumped between all these structures, which is the likely cause of any warning on its trajectory's energy.", "known_errors": ["Against 15 barriers of small molecules on Ru, Rh, Ir and NiAl, derived from measurements (three are those of functionals that match molecular beams, one of them RPBE), the mean absolute error was 0.41 eV (46% of the mean size) in rev-vdW-DF2, 0.50 (55%) in r²SCAN+rVV10, 0.35 (39%) in optB88-vdW and 0.16 (18%) in RPBE. On average rev-vdW-DF2 put the 7 from the gas 0.56 eV (77%) too low, the 5 splittings on the surface 0.29 eV (31%) too low and the 3 recombinations 0.28 eV (22%) too high. In rev-vdW-DF2, 29 differences between them of over 0.2 eV (0.87 on average) were 58% off, and 86% had the right sign. So rev-vdW-DF2 missed our pass mark (0.2 eV and 25%, with differences under 50% off and 85% right in sign). RPBE met it. Trends between faces are barely tested. No measured case had a halogen, a precursor or a large ligand, or was on Mo or a silicide.", "A random 162 steps were searched again on PET-MAD alone, about three times as hard and from another seed. In rev-vdW-DF2 its top was over 0.1 eV lower (about 14% of a typical barrier) in 24, and that much higher in 11. Only 10 of the lower ones were converged saddles that lead to the products, and those were at most 0.5 eV lower.", "As a test of the program alone, VASP made r²SCAN+rVV10 single points on the same structures for 1099 steps of smaller fragments without spin. Its barriers differed from our DFT code's by a mean 0.004 eV (0.6% of their mean size), and by at most 0.03."], "outcome": "The top is a saddle that was converged on DFT's forces, with a negative curvature along its mode. DFT relaxations from its two sides gave the structures before and after it. Those could stop at 0.05 eV/Å, so either may be a shelf and no true minimum.", "top_above_the_reactants_eV": {"rev-vdW-DF2": 1.17, "r²SCAN+rVV10": 1.24, "optB88-vdW": 1.18, "RPBE": 1.17, "range": "0.07 eV, 6% of their mean size (0.07 eV without RPBE)"}, "rates": {"about": "By transition-state theory, at kT/h over the highest in free energy of the top and the two sides, with no tunnelling, diffusion or count of equivalent paths. Where two fragments meet, a constant is per site, and is to be multiplied by both coverages. The adsorbate's atoms vibrate harmonically on a rigid slab, with imaginary modes and those under 50 cm⁻¹ raised to that, which understates the entropy of what is loosely bound.", "°C": [200, 300, 400], "forward": {"rev-vdW-DF2_zero_point_change_to_the_top_eV": -0.1, "rev-vdW-DF2_prefactor_over_the_top_at_300_°C_per_s": "4.4e+12", "log10_rate_constant_per_s": {"rev-vdW-DF2": [1.1, 3.2, 4.7], "r²SCAN+rVV10": [0.4, 2.6, 4.2], "optB88-vdW": [1.0, 3.1, 4.6], "RPBE": [1.2, 3.2, 4.7], "range": [0.8, 0.6, 0.5], "range_without_RPBE": [0.7, 0.6, 0.5]}}, "backward": {"rev-vdW-DF2_zero_point_change_to_the_top_eV": -0.09, "rev-vdW-DF2_prefactor_over_the_top_at_300_°C_per_s": "3.5e+12", "log10_rate_constant_per_s": {"rev-vdW-DF2": [12.2, 12.3, 12.4], "r²SCAN+rVV10": [11.9, 12.1, 12.2], "optB88-vdW": [12.2, 12.3, 12.4], "RPBE": [11.4, 11.6, 11.8], "range": [0.8, 0.7, 0.6], "range_without_RPBE": [0.3, 0.2, 0.2]}}}, "in_rev-vdW-DF2": {"apart": {"Si3H8*": "Si to 2 Hf and 1 Si (×2); H to 1 Hf (×4); Si to 2 Hf", "I*": "I to 1 Hf", "HI*": "I to 1 Hf", "SiH3SiH2SiH2*": "Si to 1 Hf and 1 Si; H to 1 Hf (×3); Si to 2 Hf; Si to 2 Hf and 1 Si"}, "along_the_path": {"before": {"eV_against_the_top_on_the_structures_mesh": -1.2, "parting_Si8–H10_Å": 1.49, "forming_H10–I12_Å": 3.46, "bonded": "Si to 2 Hf (×2); H to 1 Hf (×3); Si to 1 Hf; I to 1 Hf"}, "top": {"eV_against_the_top_on_the_structures_mesh": 0.0, "parting_Si8–H10_Å": 2.17, "forming_H10–I12_Å": 1.8, "bonded": "Si to 2 Hf and 1 Si (×2); H to 1 Hf (×3); Si to 1 Hf and 1 Si; I to 1 Hf"}, "after": {"eV_against_the_top_on_the_structures_mesh": -0.21, "parting_Si8–H10_Å": 3.61, "forming_H10–I12_Å": 1.66, "bonded": "Si to 2 Hf and 1 Si; H to 1 Hf (×3); Si to 2 Hf; Si to 1 Hf and 1 Si; I to 1 Hf"}}, "at_the_top": {"bonds_to_the_slab_Å": {"Si1–Hf(s)": [2.8, 2.87], "Si1–Si(s)": [2.91], "H3–Hf(s)": [2.01], "Si5–Hf(s)": [2.79, 2.86], "Si5–Si(s)": [2.92], "H7–Hf(s)": [2.03], "Si8–Si(s)": [2.45], "Si8–Hf(s)": [2.95], "H11–Hf(s)": [2.02], "I12–Hf(s)": [2.95]}, "own_bonds_Å": {"Si1–H2": 1.51, "Si1–H3": 1.62, "Si1–H4": 1.5, "Si1–Si5": 2.82, "Si5–H6": 1.51, "Si5–H7": 1.62, "Si5–Si8": 2.4, "Si8–H9": 1.51, "Si8–H11": 1.61, "H10–I12": 1.8}, "bader_charge_e": -1.25, "bader_charges_e": {"Si1": 1.5, "Si5": 0.95, "Si8": 0.96, "I12": -0.15}, "work_function_eV": {"clean": 4.4, "with_it": 4.6}, "d_band_centre_of_the_bonded_atoms_when_clean_eV": 1.39, "largest_move_of_a_slab_atom_Å": 0.23, "wavenumbers_cm-1": "357i 23 70 107 120 136 168 209 222 237 249 260 362 398 409 424 434 489 545 625 654 663 710 796 892 911 1199 1232 1255 1487 1537 1574 2032 2043 2063 2073", "structure_Å": "Si1 0.00 0.00 1.69; H2 0.93 -0.91 2.46; H3 1.04 1.24 1.60; H4 -0.90 0.63 2.72; Si5 -1.91 -2.06 1.61; H6 -1.21 -2.12 2.95; H7 -2.14 -3.67 1.55; Si8 -4.14 -1.23 1.97; H9 -4.61 -0.83 3.34; H10 -5.90 -2.45 2.32; H11 -3.80 0.30 1.59; I12 -7.54 -3.14 2.60; Hf(s) -0.95 -0.95 -0.76; Hf(s) 1.17 1.60 -0.37; Si(s) -1.63 1.64 -0.08; Si(s) -3.35 -2.21 -0.94; Hf(s) -1.60 -4.13 -0.35; Hf(s) -3.98 0.50 -0.41; Si(s) -5.56 -1.74 0.04; Hf(s) -7.92 -3.04 -0.32"}}, "run_times": ["a search for a fragment's poses with the learned potential PET-MAD (59 atoms): 627 s on 16 vCPUs (AMD EPYC).", "a search for a step's saddles with the learned potential PET-MAD (60 atoms): 688 s on 16 vCPUs (Intel Xeon).", "rev-vdW-DF2 search for a saddle and its ends in our DFT code, with the learned potential PET-MAD choosing the steps, 2 runs (60 atoms): 402 to 2,013 s each on 16 vCPUs (AMD EPYC).", "rev-vdW-DF2 relaxation of a slab in our DFT code (48 atoms): 69 s on 16 vCPUs (Intel Xeon).", "rev-vdW-DF2 single point on a slab in our DFT code, with a search for lower electronic states, 3 runs (48 to 60 atoms): 17 to 341 s each on 16 vCPUs (AMD EPYC).", "r²SCAN+rVV10 single point on a slab in our DFT code, with a search for lower electronic states, 2 runs (48 to 60 atoms): 142 to 265 s each on 16 vCPUs (AMD EPYC).", "optB88-vdW single point on a slab in our DFT code, with a search for lower electronic states, 2 runs (48 to 60 atoms): 59 to 138 s each on 16 vCPUs (AMD EPYC, Intel Xeon).", "RPBE single point on a slab in our DFT code, with a search for lower electronic states, 2 runs (48 to 60 atoms): 43 to 66 s each on 16 vCPUs (AMD EPYC, Intel Xeon).", "searches for saddles and their ends with a learned potential, and not DFT (60 atoms): 29 s on one shared H100.", "rev-vdW-DF2 force constants of an adsorbate by finite differences in our DFT code, 2 runs (60 atoms): 524 to 1,274 s each on 16 vCPUs (AMD EPYC, Intel Xeon)."]}